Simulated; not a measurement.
{"formula": "Nb2NiCu", "space_group": "P4/mmm", "property": "electric field gradients and quadrupole couplings", "method": {"name": "r²SCAN", "program": "our DFT code", "known_error": "In our tests on 74 crystals, 83 quadrupole couplings of various elements lay typically 10% from the measured ones, and within 25% four times in five, though small ones can be far off."}, "notes": ["The gradients are for atoms at rest. Vzz is the tensor's principal value of largest size. A coupling is the size of eQVzz/h, for the isotope's tabulated quadrupole moment Q (Stone, IAEA, INDC(NDS)-0833, 2021).", "The gradient at Ni is less sure than the known error says. In our repeats of gradients over 0.3 × 10²¹ V/m² that passed our other checks, our DFT code's and VASP's sizes differed by over a quarter at 17 of 48 sites of Ni and 12 of 44 of Ir, against 4% of all others."], "caution": "Some of these results are doubtful; see the notes after them.", "structure": {"cell": {"a": 3.854, "c": 3.873}, "sites": [["Nb", "2e", 0, 0.5, 0.5], ["Ni", "1a", 0, 0, 0], ["Cu", "1c", 0.5, 0.5, 0]], "relaxed_in": "r²SCAN", "starting_structure": "a calculated one from the Alexandria database"}, "values": {"sites": {"Nb": {"Vzz_1e21_V_per_m2": -2.39, "asymmetry": 0.11, "isotope": "93Nb", "quadrupole_coupling_size_MHz": 18.5, "highest_NQR_line_MHz": 3.08}, "Ni": {"Vzz_1e21_V_per_m2": -1.89, "asymmetry": 0.0, "isotope": "61Ni", "quadrupole_coupling_size_MHz": 7.41, "highest_NQR_line_MHz": 3.7}, "Cu": {"Vzz_1e21_V_per_m2": -1.75, "asymmetry": 0.0, "Vzz_axis": "along c", "isotope": "63Cu", "quadrupole_coupling_size_MHz": 9.33, "highest_NQR_line_MHz": 4.67}}}, "ground_state": {"method": "r²SCAN", "program": "our DFT code", "energy_above_hull_meV_per_atom": 108, "magnetic_order": "none"}, "notes_on_the_results": {"notes": ["By Löwdin's projections, Cu's d orbitals hold 9.62 electrons, and dxy + dx²−y² − (dxz + dyz)/2 − dz² is +0.03, with z along the axis of Vzz. These counts move charge from anions to cations, so they compare only between sites with like neighbours, and to about 0.03 electron. A positive imbalance makes Vzz more positive, but uneven p orbitals, which aren't counted, often outweigh it.", "At Nb and Ni, a coarser mesh of k-points may change the gradient by up to a quarter, or by 0.04 × 10²¹ V/m² where it is small."]}, "run_times": {"this_property": ["Our DFT code, r²SCAN single point with electric field gradients (4 atoms, 17,640 k-points): 17 s on 16 vCPUs (AMD EPYC).", "Our DFT code, r²SCAN single point with electric field gradients (4 atoms, 6,750 k-points): 27 s on 4 vCPUs (AMD EPYC).", "Our DFT code, r²SCAN single point (4 atoms, 3,456 k-points): 22 s on 4 vCPUs (AMD EPYC).", "Together these used 7.8 vCPU-minutes."]}}